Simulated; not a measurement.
{"formula": "Rb2CaNpO6", "space_group": "Fm-3m", "property": "plasma frequency and Fermi velocity", "method": {"name": "r²SCAN", "program": "The DFT code and BoltzTraP2 26.3.1", "known_error": "In our tests on 28 metals, its plasma frequencies missed the measured ones by 13% in the median and were mostly too high, most of all in the magnets Fe and FeSn, at 1.7 and 2.6 times the measured."}, "notes": ["BoltzTraP2 interpolated the bands from 120 irreducible k-points. The sums over the Fermi surface are at 300 K, without spin–orbit coupling. The plasma frequency is Drude's, unscreened. All electrons are taken to have one mean free path λ, which isn't calculated. Correlations that make electrons heavier are left out.", "In reality an actinide's 5f bands are much changed by spin–orbit coupling and by correlation, which are left out, so these figures are only a rough guide wherever those bands reach the Fermi level.", "These are the figures of the magnetic order that is given, and can change much with that order.", "The remaining notes are on the crystal's structure and ground state.", "Without a U, r²SCAN can turn an insulating oxide or halide with moments into a metal.", "r²SCAN can give a metal moments that are too large, or that the real one lacks, and can choose the wrong order."], "caution": "The crystal's structure or ground state is in some doubt; see the notes after the results.", "structure": {"cell": {"a": 8.666}, "sites": [["Rb", "8c", 0.25, 0.25, 0.25], ["Ca", "4a", 0, 0, 0], ["Np", "4b", 0.5, 0.5, 0.5], ["O", "24e", 0.2703, 0, 0]], "relaxed_in": "r²SCAN", "starting_structure": "a calculated one from the Alexandria database"}, "values": {"plasma_frequency_eV": 0.96, "rms_fermi_velocity_1e5_m_per_s": 0.74, "resistivity_times_mean_free_path_1e-16_ohm_m2": 41.5, "spin_polarisation_of_current_percent": -100}, "ground_state": {"method": "r²SCAN", "program": "dft", "energy_above_hull_meV_per_atom": 90, "magnetic_order": "ferromagnetic", "kind_of_order_is_decided_in_this_method": false}, "notes_on_the_results": {"notes": ["The mean plasma frequency is 0.01 eV for the majority spin and 0.96 eV for the minority spin, which add in squares. In these sums the two spins have 0.00 and 1.05 states per eV and atom. With one relaxation time, the current's spin polarisation is 100%, in favour of the minority spin.", "The remaining notes are on the crystal's structure and ground state.", "The magnetic order is undecided, since a rougher run with opposed spins, which are slight within the atomic spheres, ended near or below parallel spins and wasn't followed up.", "Spin–orbit coupling takes the ground state's largest spin moment from 0.16 to 0.10 μB."]}, "run_times": {"this_property": ["r²SCAN single point with band energies (10 atoms, 8×8×8 k-mesh, bands at 22 k-points, spin-polarised): 34 s on 4 vCPUs (Intel Xeon).", "r²SCAN single point with band energies, 4 runs (10 atoms, 8×8×8 k-mesh, spin-polarised): from 16 s (bands at 56 k-points) to 30 s (bands at 320 k-points) on 16 vCPUs (Intel Xeon), summing to 87 s.", "BoltzTraP2, band interpolation and Boltzmann transport, 3 runs (10 atoms): from 6 s (10 bands, 22 irreducible k-points) to 7 s (9 bands, 56 irreducible k-points) on 4 vCPUs (AMD EPYC), summing to 19 s.", "Together these used 27 vCPU-minutes."]}}